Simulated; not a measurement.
{"formula": "Tl3TaS4", "space_group": "I-43m", "property": "the band gap in LAK, TASK, mTASK or HLE17, semilocal stand-ins for a hybrid", "method": {"name": "a meta-GGA made for gaps, starting from the crystal as relaxed in r²SCAN+rVV10", "program": "VASP 6.6.1", "settings": {"functional": "TASK"}, "run_in": "TASK", "in_general": "Each meta-GGA is self-consistent on the ground state's structure and magnetic order, without spin–orbit coupling. Against measured gaps, our mean signed errors for s–p semiconductors and for insulators over 4.5 eV were: TASK +0.1 and −0.5 eV, mTASK +0.4 and +0.5, LAK −0.2 and −2.4, HLE17 −0.3 and −1.7, and r²SCAN −0.6 and −2.5. All were low for oxides with empty d shells, and TASK averaged −0.7 in oxides and fluorides. VASP gives the levels, and our own scripts find the band edges. Any check in GPAW calls Libxc through a wrapper of our own for LAK and HLE17, and makes some of its PAW files afresh.", "caveats": ["With Tl, Pb or Bi, TASK's gaps lay 0.9 eV over the measured ones on average in our 15 tests, partly for want of spin–orbit coupling."]}, "notes": ["With Tl, Pb or Bi, TASK's gaps lay 0.9 eV over the measured ones on average in our 15 tests, partly for want of spin–orbit coupling."], "structure": {"cell": {"a": 7.652}, "sites": [["Tl", "6b", 0, 0.5, 0.5], ["Ta", "2a", 0, 0, 0], ["S", "8c", 0.1718, 0.1718, 0.1718]], "relaxed_in": "r²SCAN+rVV10", "starting_structure": "a measured one from the Crystallography Open Database"}, "values": {"band_gap_in_TASK_in_eV": 3.6, "excess_of_the_least_direct_gap_over_the_band_gap_in_TASK_in_eV": 0}, "notes_on_the_results": {"notes": ["Band gap in TASK, by VASP, on the structure that r²SCAN+rVV10 gave: 3.60 eV, direct, at N.", "Band gap in r²SCAN+rVV10 itself, by our DFT code in the ground state: 2.81 eV, indirect, from N to H."]}, "run_times": {"this_calculation": ["VASP, TASK ground state and band-edge search (8 atoms, 4×4×4 k-mesh): 2.4 min on 16 vCPUs (AMD EPYC)."]}}